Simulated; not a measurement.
{"formula": "Ti6Sb2S", "space_group": "P-62m", "property": "magnetic ground state among collinear orders", "method": {"name": "r²SCAN", "program": "dft", "known_error": "On metals with no moment on V to Ni or in an f shell in our tests, it told rightly whether a magnet has a net moment or is an antiferromagnet in 4 of 7, gave moments to 7 of 18 that have no magnetic order, and made weak magnets' moments several times too large. Its competing phases and elements may have used any of our builds. Put on one zero, their energies agreed within 0.13 meV per atom in nine of ten, but about one magnetic run in fifty ended in another state."}, "notes": ["The moments are spins alone, and a site's is that within a sphere whose radius is about 0.4 of its atom's shortest bond.", "A label such as Ti1 counts that element's sites, in the structure's order.", "The values with spin–orbit coupling rest on a further run, with no atom moved and the spins started along c. All the others leave it out.", "The polarisation is averaged over about 0.1 eV."], "caution": "Some of these results are doubtful; see the notes after them.", "structure": {"cell": {"a": 7.116, "c": 3.511}, "sites": [["Ti", "3f", 0.2383, 0, 0], ["Ti", "3g", 0.6322, 0, 0.5], ["Sb", "2c", "1/3", "2/3", 0], ["S", "1b", 0, 0, 0.5]], "relaxed_in": "r²SCAN", "starting_structure": "a calculated one from the Alexandria database"}, "values": {"magnetic_order": "ferromagnetic", "kind_of_order_is_decided_in_this_method": false, "net_moment_μB_per_formula_unit": 0.71, "magnetisation_T": 0.054, "site_moments_μB": {"Ti1": 0.11, "Ti2": 0.06}, "spin_polarisation_at_fermi_level_percent": 3, "with_spin_orbit": {"sizes_of_spin_moments_μB": {"Ti": {"from": 0.08, "to": 0.18}}, "net_spin_moment_μB_per_formula_unit": 1.09}, "without_it_on_the_same_k_points": {"sizes_of_spin_moments_μB": {"Ti": {"from": 0.08, "to": 0.18}}, "net_spin_moment_μB_per_formula_unit": 1.08}, "list_of_orders": [{"order": "parallel spins", "energy_meV_per_magnetic_atom": 0}, {"order": "no moments", "energy_meV_per_magnetic_atom": 0.3}]}, "ground_state": {"method": "r²SCAN", "program": "dft", "energy_above_hull_meV_per_atom": 27}, "notes_on_the_results": {"notes": ["By their coarse meshes of k-points, the list's energies can be several meV off.", "The magnetic order is undecided, since the lowest states are too close to rank with confidence. One of them has no moments, and the values are for another. DFT often gives a metal weak moments that the real one lacks, so this one's may not be real.", "No state is clearly lower than this one, of those found from seven collinear starts. The list's distances and energies, per Ti, are from rougher runs with fewer k-points, on the structure relaxed from parallel spins. With the full k-points, and relaxed only where that promised a gain, the best other state lies 0.5 meV per Ti higher. One rougher run, whose opposed spins are slight within the atomic spheres, ended 0.1 meV per Ti above parallel spins, and isn't counted among the other states.", "Its states at the Fermi level have no value with spin–orbit coupling, since the ground state and the further runs with it and without it don't all have the same net moment, which may or may not be the coupling's doing."]}}